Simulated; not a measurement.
{"formula": "LuIn2Sn", "space_group": "P4/mmm", "property": "electric field gradients and quadrupole couplings", "method": {"name": "r²SCAN", "program": "dft", "known_error": "In our tests on 74 crystals, 83 quadrupole couplings of various elements lay typically 10% from the measured ones, and within 25% four times in five, though small ones can be far off."}, "notes": ["The gradients are for atoms at rest. Vzz is the tensor's principal value of largest size. A coupling is the size of eQVzz/h, for the isotope's tabulated quadrupole moment Q (Stone, IAEA, INDC(NDS)-0833, 2021).", "Spin–orbit coupling is left out, which can move the gradients at and beside Lu, In and Sn. In our tests it moved some heavy elements' by next to nothing, and Bi's in Bi₂Se₃ by over half.", "The remaining notes are on the crystal's structure and ground state.", "r²SCAN puts grey tin, the reference for Sn, about 0.1 eV per atom too far below white tin, the metal (against the real difference in Mehl et al., arXiv:2010.07168). So a metal's formation energy can be about 0.1 eV too high for each Sn atom, as our fit to measured intermetallics also finds, with a wide scatter. That changes its energy above the hull only where elemental Sn is a competing phase."], "caution": "Some of these results are doubtful; see the notes after them.", "values": {"sites": {"Lu": {"Vzz_1e21_V_per_m2": 2.8, "asymmetry": 0.0, "isotope": "175Lu", "quadrupole_coupling_size_MHz": 237, "highest_NQR_line_MHz": 50.7}, "In": {"Vzz_1e21_V_per_m2": 8.61, "asymmetry": 0.5, "Vzz_axis": "at right angles to c", "isotope": "115In", "quadrupole_coupling_size_MHz": 161, "highest_NQR_line_MHz": 26.2}, "Sn": {"Vzz_1e21_V_per_m2": 21.1, "asymmetry": 0.0}}}, "structure": {"cell": {"a": 4.491, "c": 4.807}, "sites": [["Lu", "1a", 0, 0, 0], ["In", "2e", 0, 0.5, 0.5], ["Sn", "1c", 0.5, 0.5, 0]], "relaxed_in": "r²SCAN", "starting_structure": "a calculated one, made by putting other elements into a structure from the Materials Project or the Crystallography Open Database and relaxing it with the learned potential PET-OMat"}, "ground_state": {"method": "r²SCAN", "program": "dft", "energy_above_hull_meV_per_atom": 26, "magnetic_order": "none"}, "notes_on_the_results": {"notes": ["By Löwdin's projections, In's p orbital along the axis of Vzz holds 0.57 electrons, and the two across it 0.72 each on average. These counts move charge from anions to cations, so they compare only between sites with like neighbours, and to about 0.03 electron. In our tests an imbalance of under 0.2 electron followed the gradient poorly.", "At Lu and Sn, a coarser mesh of k-points may change the gradient by up to a quarter, or by 0.04 × 10²¹ V/m² where it is small."]}, "run_times": {"this_property": ["r²SCAN single point with electric field gradients (4 atoms, 10,368 k-points): 31 s on 16 vCPUs (Intel Xeon).", "r²SCAN single point with electric field gradients (4 atoms, 3,888 k-points): 63 s on 4 vCPUs (Intel Xeon).", "r²SCAN single point (4 atoms, 2,178 k-points): 51 s on 4 vCPUs (Intel Xeon).", "Together these used 16 vCPU-minutes."]}}